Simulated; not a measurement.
{"formula": "Rb2CrU2Se6", "space_group": "C2/m", "property": "electric field gradients and quadrupole couplings", "method": {"name": "r²SCAN+rVV10", "program": "dft", "known_error": "In our tests on 74 crystals, none a known magnet or with a U, 83 quadrupole couplings lay typically 10% from the measured ones, but small ones can be far off, and in four salts with nearly degenerate d orbitals Fe's Mössbauer splittings were mostly 1.6 to 3 times too large."}, "notes": ["The gradients are for atoms at rest. Vzz is the tensor's principal value of largest size. A coupling is the size of eQVzz/h, for the isotope's tabulated quadrupole moment Q (Stone, IAEA, INDC(NDS)-0833, 2021). A site's number counts its element's sites in the structure's order.", "Spin–orbit coupling is left out, which can move the gradients at and beside U. In our tests it moved some heavy elements' by next to nothing, and Bi's in Bi₂Se₃ by over half.", "The gradients are those of the magnetic state, whose order, uneven filling of the orbitals or slight distortion can give a site a gradient or an asymmetry that the structure's symmetry forbids. Where it makes a site's atoms differ, the largest is given. An NQR line leaves out the hyperfine field of that order, which would split it.", "The remaining notes are on the crystal's structure and ground state.", "A partly filled 5f shell has several states in r²SCAN, and a calculation can end in one that is up to 0.1 eV per atom above the lowest, with another gap and another ranking of the magnetic orders.", "The ground state's moments on uranium are the spins alone, without the orbital moments that spin–orbit coupling brings. The real moments on uranium, and their order, may be quite different, or they may vanish.", "r²SCAN puts the filled 5f levels of uranium too high and the empty ones too low, so the real gap may be much wider than r²SCAN's.", "The ground state's two gaps alone don't show whether spin–orbit coupling has inverted the bands.", "r²SCAN+rVV10 can choose the wrong magnetic order, or give one to a crystal that really has none."], "structure": {"cell": {"a": 7.124, "b": 12.028, "c": 8.406, "beta": 107}, "sites": [["Rb", "4g", 0, 0.1727, 0], ["Cr", "2c", 0, 0, 0.5], ["U", "4h", 0, 0.3326, 0.5], ["Se", "4i", 0.2418, 0, 0.3133], ["Se", "8j", 0.2208, 0.1538, 0.6904]], "relaxed_in": "r²SCAN+rVV10", "starting_structure": "a calculated one from the Alexandria database"}, "values": {"sites": {"Rb": {"Vzz_1e21_V_per_m2": -5.35, "asymmetry": 0.16, "Vzz_axis": "at 44° to its shortest bond (to Se)", "isotope": "87Rb", "quadrupole_coupling_size_MHz": 17.3, "highest_NQR_line_MHz": 8.66}, "Cr": {"Vzz_1e21_V_per_m2": -0.75, "asymmetry": 0.05, "isotope": "53Cr", "quadrupole_coupling_size_MHz": 2.73, "highest_NQR_line_MHz": 1.36}, "U": {"Vzz_1e21_V_per_m2": null}, "Se1": {"Vzz_1e21_V_per_m2": 12.9, "asymmetry": 0.15}, "Se2": {"Vzz_1e21_V_per_m2": 11.9, "asymmetry": 0.27}}}, "ground_state": {"method": "r²SCAN+rVV10", "program": "dft", "energy_above_hull_meV_per_atom": 48, "magnetic_order": "ferromagnetic"}, "notes_on_the_results": {"notes": ["In 10²¹ V/m², Vzz comes out as +21.8 (asymmetry 0.32) at U. That isn't given as a value, since the f shell may be partly filled, and this calculation can't be relied on for which of its orbitals are filled."]}, "run_times": {"this_property": ["r²SCAN+rVV10 single point with electric field gradients, 2 runs (11 atoms, spin-polarised): 5.5 min (240 k-points) and 10 min (567 k-points) on 16 vCPUs (Intel Xeon)."]}}